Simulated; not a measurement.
{"formula": "MnC10O2N8H8", "space_group": "P-1", "property": "electronic permittivity and Born charges", "method": {"name": "HSE06 perturbation theory, with the ions held, on the structure from r²SCAN+rVV10, in its magnetic order", "program": "dft", "known_error": "In our tests of HSE06 on 15 magnetic insulators, beside four in which it gave no value or didn't finish, the electronic permittivity was typically 6% from the measured one, and no crystal's mean error was much over 10%, except in two compounds of Eu, whose values were 20 and 51% too high, but no tested crystal was molecular or hydrogen-bonded or was made of layers or chains."}, "notes": ["The indices and the reflectance, at normal incidence, hold well below the gap and above the vibrations, and the polarisability is by Clausius and Mossotti's relation. A single permittivity is a mean over directions, and the single index and the reflectance follow from the mean electronic permittivity. The principal indices are listed lowest first, and the birefringence is their spread.", "Tensors have x along a and y in the plane of a and b, and a Born tensor is that of the atom at its site's listed position, with a row for each direction of the field. An element's sites are numbered in the structure's order.", "The structure's stability wasn't tested in HSE06.", "The remaining notes are on the crystal's structure and ground state.", "Without a U, the gap in r²SCAN+rVV10 of a compound with moments on an open d shell can be several times too narrow.", "r²SCAN+rVV10 can choose the wrong magnetic order, or give one to a crystal that really has none."], "caution": "Some of these results are doubtful; see the notes after them.", "values": {"electronic_permittivity": 3.01, "refractive_index": 1.74, "principal_refractive_indices": [1.483, 1.649, 2.031], "birefringence": 0.548, "reflectance_below_the_gap": 0.072, "electronic_polarisability_Å3_per_formula_unit": 29.6, "electronic_permittivity_tensor": [[2.46, -0.26, 0.27], [-0.26, 2.51, -0.03], [0.27, -0.03, 4.08]], "born_charges_e": [{"site": "Mn", "mean": 2.82, "tensor": [[1.96, -0.38, 0.38], [-0.03, 2.55, 0.14], [0.21, -0.4, 3.96]]}, {"site": "C1", "mean": 0.16, "tensor": [[-0.12, 0.1, -0.48], [0.22, 0.05, 0.35], [-0.72, 0.38, 0.54]]}, {"site": "C2", "mean": -0.06, "tensor": [[0.12, -0.04, 0.27], [-0.08, 0.12, -0.2], [0.26, -0.24, -0.41]]}, {"site": "C3", "mean": 1.26, "tensor": [[0.4, -0.09, -0.37], [-0.21, 1.06, 1.25], [-0.53, 1.38, 2.32]]}, {"site": "C4", "mean": -0.12, "tensor": [[0.06, -0.09, 0.17], [-0.08, -0.02, -0.16], [0.02, -0.04, -0.41]]}, {"site": "C5", "mean": 1.23, "tensor": [[0.68, 0.03, 0.95], [0.18, 0.3, 0.14], [0.89, -0.2, 2.71]]}, {"site": "O", "mean": -1.5, "tensor": [[-0.78, 0.16, -0.63], [0.2, -0.96, 0.73], [-0.8, 0.62, -2.76]]}, {"site": "N1", "mean": 0.9, "tensor": [[0.44, -0.17, 0.6], [-0.44, 0.18, -0.66], [1.15, -0.38, 2.06]]}, {"site": "N2", "mean": -1.15, "tensor": [[-0.63, 0.17, 0.15], [0.19, -1.01, -0.6], [0.27, -0.61, -1.82]]}, {"site": "N3", "mean": -1.1, "tensor": [[-0.87, -0.06, -0.5], [-0.11, -0.65, -0.14], [-0.57, 0, -1.79]]}, {"site": "N4", "mean": -1.59, "tensor": [[-0.84, 0.14, -0.38], [0.15, -0.86, -0.85], [-0.26, -0.73, -3.06]]}, {"site": "H1", "mean": 0.16, "tensor": [[0.04, 0.05, 0.07], [0.03, 0.13, 0.01], [0.11, 0.02, 0.32]]}, {"site": "H2", "mean": 0.05, "tensor": [[0.03, 0.08, -0.07], [0.07, 0.06, 0.03], [-0.01, -0.01, 0.06]]}, {"site": "H3", "mean": 0.23, "tensor": [[0.39, -0.11, -0.03], [-0.12, 0.25, -0.02], [0, 0, 0.06]]}, {"site": "H4", "mean": 0.12, "tensor": [[0.1, -0.01, 0.05], [0.01, 0.05, 0.03], [0.09, 0.02, 0.19]]}]}, "structure": {"cell": {"a": 6.227, "b": 7.045, "c": 7.578, "alpha": 70.08, "beta": 81.09, "gamma": 89.63}, "sites": [["Mn", "1a", 0, 0, 0], ["C", "2i", 0.136, 0.488, 0.3414], ["C", "2i", 0.1798, 0.3936, 0.522], ["C", "2i", 0.2569, 0.8792, 0.6408], ["C", "2i", 0.2786, 0.4841, 0.1678], ["C", "2i", 0.289, 0.915, 0.3266], ["O", "2i", 0.0968, 0.3122, 0.846], ["N", "2i", 0.0483, 0.4049, 0.6781], ["N", "2i", 0.1979, 0.9095, 0.7824], ["N", "2i", 0.2563, 0.977, 0.1695], ["N", "2i", 0.3382, 0.8319, 0.4947], ["H", "2i", 0.1881, 0.4283, 0.0813], ["H", "2i", 0.4136, 0.3879, 0.2064], ["H", "2i", 0.3234, 0.3082, 0.5487], ["H", "2i", 0.342, 0.6373, 0.081]], "relaxed_in": "r²SCAN+rVV10", "starting_structure": "a measured one from the Crystallography Open Database"}, "ground_state": {"method": "r²SCAN+rVV10", "program": "dft", "energy_above_hull_meV_per_atom": 371, "magnetic_order": "antiferromagnetic"}, "notes_on_the_results": {"notes": ["Light that passes straight through the layers has indices of 1.573 and 2.031, which differ by 0.458.", "Where the gap without exact exchange is narrow or closed, as it is here, HSE06's electronic permittivity can be far off.", "The remaining notes are on the crystal's structure and ground state.", "Its volume ends 7% smaller than in the measured structure from which it began. The calculation leaves out thermal and zero-point expansion."]}, "run_times": {"this_property": ["HSE06 single point (58 atoms, 9 k-points, spin-polarised): 43 s on 16 vCPUs (AMD EPYC).", "HSE06 DFPT permittivity and Born charges with their ground state (58 atoms, 9 k-points, further k-points of its own for the field's response, spin-polarised): 11 min on 32 vCPUs (AMD EPYC).", "Together these used 5.9 vCPU-hours."]}}